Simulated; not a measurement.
{"formula": "Ba2Pt2In", "space_group": "C2/c", "property": "plasma frequency and Fermi velocity", "method": {"name": "r²SCAN", "program": "The DFT code and BoltzTraP2 26.3.1", "known_error": "In our tests on 28 metals, its plasma frequencies missed the measured ones by 13% in the median and were mostly too high, most of all in the magnets Fe and FeSn, at 1.7 and 2.6 times the measured."}, "notes": ["BoltzTraP2 interpolated the bands from 1543 irreducible k-points. The sums over the Fermi surface are at 300 K, without spin–orbit coupling. The plasma frequency is Drude's, unscreened. All electrons are taken to have one mean free path λ, which isn't calculated. Correlations that make electrons heavier are left out."], "structure": {"cell": {"a": 10.585, "b": 6.315, "c": 8.481, "beta": 102.9}, "sites": [["Ba", "8f", 0.1462, 0.1418, 0.1441], ["Pt", "8f", 0.1381, 0.3627, 0.5014], ["In", "4e", 0, 0.6237, 0.25]], "relaxed_in": "r²SCAN", "starting_structure": "a calculated one, made by putting other elements into a structure from the Materials Project or the Crystallography Open Database and relaxing it with the learned potential PET-OMat"}, "values": {"plasma_frequency_eV": 1.81, "rms_fermi_velocity_1e5_m_per_s": 3.52, "resistivity_times_mean_free_path_1e-16_ohm_m2": 58.3, "lowest_plasma_frequency_eV": 1.49, "highest_plasma_frequency_eV": 2.19, "resistivity_times_mean_free_path_along_best_axis_1e-16_ohm_m2": 42.9, "resistivity_times_mean_free_path_along_worst_axis_1e-16_ohm_m2": 79.1}, "ground_state": {"method": "r²SCAN", "program": "dft", "energy_above_hull_meV_per_atom": 5, "magnetic_order": "none"}, "notes_on_the_results": {"notes": ["The plasma frequency is 2.19 eV at 13° from [10−1], 1.68 along [101] and 1.49 along b, with a root mean square of 1.81. On their own k-mesh, these sums have 0.28 states per eV and atom at the Fermi level.", "The resistivity times λ is 42.9 × 10⁻¹⁶ Ω m² at 18° from [10−1], 64.7 at 5° from [101] and 79.1 along b, with a harmonic mean of 58.3."]}, "run_times": {"this_property": ["r²SCAN single point with band energies, 8 runs (10 atoms, 192 k-points): from 15 s (bands at 85 k-points) to 68 s (bands at 772 k-points) on 16 vCPUs (AMD EPYC), summing to 4.7 min.", "BoltzTraP2, band interpolation and Boltzmann transport, 4 runs (10 atoms, 6 bands): from 2 s (85 irreducible k-points) to 9 s (1,543 irreducible k-points) on 4 vCPUs (AMD EPYC), summing to 16 s.", "Together these used 77 vCPU-minutes."]}}